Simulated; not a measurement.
{"formula": "MgIr2Zn3", "space_group": "Cmmm", "property": "electric field gradients and quadrupole couplings", "method": {"name": "r²SCAN", "program": "dft", "known_error": "These runs use's own PAW data, which differ from the ground state's."}, "notes": ["The gradients are for atoms at rest. Vzz is the tensor's principal value of largest size. A coupling is the size of eQVzz/h, for the isotope's tabulated quadrupole moment Q (Stone, IAEA, INDC(NDS)-0833, 2021). A site's number counts its element's sites in the structure's order.", "Spin–orbit coupling is left out, which can move the gradients at and beside Ir. In our tests it moved some heavy elements' by next to nothing, and Bi's in Bi₂Se₃ by over half."], "caution": "Some of these results are doubtful; see the notes after them.", "structure": {"cell": {"a": 4.254, "b": 13.172, "c": 3.062}, "sites": [["Mg", "2a", 0, 0, 0], ["Ir", "4i", 0, 0.348, 0], ["Zn", "2c", 0.5, 0, 0.5], ["Zn", "4j", 0, 0.184, 0.5]], "relaxed_in": "r²SCAN", "starting_structure": "a calculated one from the Alexandria database"}, "values": {"sites": {"Mg": {"Vzz_1e21_V_per_m2": 2.55, "asymmetry": 0.37, "isotope": "25Mg", "quadrupole_coupling_size_MHz": 12.3, "highest_NQR_line_MHz": 3.59}, "Ir": {"Vzz_1e21_V_per_m2": -9.4, "asymmetry": 0.39, "Vzz_axis": "along c", "isotope": "191Ir", "quadrupole_coupling_size_MHz": 186, "highest_NQR_line_MHz": 95.1}, "Zn1": {"Vzz_1e21_V_per_m2": 12.0, "asymmetry": 0.59, "isotope": "67Zn", "quadrupole_coupling_size_MHz": 35.5, "highest_NQR_line_MHz": 10.0}, "Zn2": {"Vzz_1e21_V_per_m2": -3.13, "asymmetry": 0.69, "isotope": "67Zn", "quadrupole_coupling_size_MHz": 9.24, "highest_NQR_line_MHz": 2.58}}}, "ground_state": {"method": "r²SCAN", "program": "dft", "energy_above_hull_meV_per_atom": 85, "magnetic_order": "none"}, "notes_on_the_results": {"notes": ["By Löwdin's projections in the DFT code, Ir's d orbitals hold 8.60 electrons, and dxy + dx²−y² − (dxz + dyz)/2 − dz² is +0.13, with z along the axis of Vzz. These counts move charge from anions to cations, so they compare only between sites with like neighbours, and to about 0.03 electron. A positive imbalance makes Vzz more positive, but uneven p orbitals, which aren't counted, often outweigh it.", "The gradient at Ir is less sure than the known error says.", "At Mg, Zn1 and Zn2, a coarser mesh of k-points may change the gradient by up to a quarter, or by 0.04 × 10²¹ V/m² where it is small."]}, "run_times": {"this_property": ["r²SCAN single point with electric field gradients (6 atoms, 4,480 k-points): 25 s on 4 vCPUs (AMD EPYC).", "r²SCAN single point with electric field gradients on a coarser k-mesh as a check (6 atoms, 2,100 k-points): 45 s on 4 vCPUs (Intel Xeon).", "r²SCAN single point (6 atoms, 1,080 k-points): 34 s on 4 vCPUs (Intel Xeon).", "Together these used 6.9 vCPU-minutes."]}}